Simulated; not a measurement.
{"formula": "Ni5ZrO4(BO3)2", "space_group": "Pmc2_1", "property": "refractive index and optical absorption", "method": {"name": "r²SCAN+U by independent particles, moved to HSE06's gap, without excitons, local fields, phonons or spin–orbit coupling", "program": "dft", "known_error": "We have no test on magnets, and in our tests on 54 other crystals with direct gaps over 1.2 eV, it missed the refractive index measured below the gap by 3% on average."}, "notes": ["In a magnet one shift for all transitions is crude, and those within an ion's own shell, which colour many such crystals, are missing.", "The onsets share the error of HSE06's gap. In our tests on 44 magnetic insulators of 3d metals, HSE06 missed the measured gap, mostly an edge of absorption, by 0.7 eV on average, and was usually too wide.", "The remaining notes are on the crystal's structure and ground state.", "In our tests on oxides of divalent Mn or Ni, the gap in r²SCAN with a U was mostly too narrow, by up to 1.8 eV.", "r²SCAN+U can choose the wrong magnetic order, or give one to a crystal that really has none."], "caution": "The crystal's structure or ground state is in some doubt; see the notes after the results.", "values": {"refractive_index_at_long_wavelengths": 1.99, "electronic_permittivity": 3.94, "refractive_index_at_589_nm": 2.03, "refractive_index_at_589_nm_by_polarisation": {"along a": 2.03, "along b": 2.05, "along c": 2.02}, "birefringence_at_long_wavelengths": 0.023, "birefringence_at_589_nm": 0.027, "abbe_number": 29, "onset_of_direct_absorption_at_1_per_μm_eV": 3.64, "onset_above_band_gap_eV": 0.68, "onset_of_direct_absorption_at_10_per_μm_eV": 4.17, "direct_absorption_at_589_nm_per_μm": 0, "efficiency_of_an_ideal_solar_cell_0.5_μm_thick_by_direct_absorption_percent": 0.7}, "structure": {"cell": {"a": 3.116, "b": 9.248, "c": 12.38}, "sites": [["Ni", "2a", 0, 0.2311, 0], ["Ni", "2a", 0, 0.2346, 0.2767], ["Ni", "2a", 0, 0.2376, 0.5681], ["Ni", "2b", 0.5, 0.0112, 0.1665], ["Ni", "2b", 0.5, 0.237, 0.7774], ["Zr", "2b", 0.5, 0.4878, 0.3987], ["B", "2b", 0.5, 0.0288, 0.4217], ["B", "2b", 0.5, 0.4759, 0.1417], ["O", "2a", 0, 0.1382, 0.7072], ["O", "2a", 0, 0.1419, 0.1376], ["O", "2a", 0, 0.3502, 0.4269], ["O", "2a", 0, 0.3677, 0.8585], ["O", "2b", 0.5, 0.1018, 0.5187], ["O", "2b", 0.5, 0.1039, 0.3252], ["O", "2b", 0.5, 0.1221, 0.9218], ["O", "2b", 0.5, 0.3764, 0.6373], ["O", "2b", 0.5, 0.3966, 0.0463], ["O", "2b", 0.5, 0.4014, 0.2387]], "relaxed_in": "r²SCAN+U (U = 2.4 eV on Ni)", "starting_structure": "a calculated one from the Materials Project"}, "ground_state": {"method": "r²SCAN+U", "program": "dft", "energy_above_hull_meV_per_atom": 51, "magnetic_order": "ferrimagnetic", "kind_of_order_is_decided_in_this_method": false}, "notes_on_the_results": {"notes": ["Every transition is moved up by 1.01 eV, which makes the least direct gap 2.97 eV, as in HSE06. That is also its band gap.", "The transition across r²SCAN+U's least direct gap, at Γ, is forbidden or nearly so: its Kane energy 2|p|²/m is under 0.01 eV. The first transition at that point whose mean Kane energy is 1 eV or more lies 2.94 eV higher.", "Direct absorption that is under 1 per μm, but can still matter in a thick piece, begins at the least direct gap of 2.97 eV.", "Some polarisation reaches 1 per μm at 3.61 eV, and at 3.70 eV all of them do, a spread of 0.08 eV. By axis, it is first reached at 3.70 eV along a, 3.61 eV along b and 3.65 eV along c.", "Up to 10 eV, the mean ε₂, smoothed by 0.1 eV, has peaks of 0.84 at 4.2 eV, 2.9 at 6.1 eV and 3.2 at 7.5 eV.", "Sunlight (AM1.5G) offers 2.1 mA/cm² above the band gap of 2.97 eV, of which a film 500 nm thick on a mirror, with no reflection at its front, absorbs 0.3. With only the radiative loss of a perfect absorber with that gap, a film's efficiency would be 0.7%.", "The remaining notes are on the crystal's structure and ground state.", "The magnetic order is undecided, since the lowest states are too close to rank with confidence."]}, "run_times": {"this_property": ["HSE06 single point with band energies (36 atoms, 24 k-points, bands at 4 k-points, spin-polarised): 3.0 min on 16 vCPUs (AMD EPYC).", "r²SCAN+U single point with independent-particle optics (36 atoms, 96 k-points, 317 bands, k·p interpolation between the k-points, spin-polarised): 14 min on 4 vCPUs (Intel Xeon 6975P-C).", "r²SCAN+U single point with independent-particle optics (36 atoms, 96 k-points, 1 k-point for the optics, 107 empty bands, spin-polarised): 59 min on 4 vCPUs (Intel Xeon Platinum 8488C).", "Together these used 5.7 vCPU-hours."]}}